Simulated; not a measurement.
{"formula": "InGa4Bi", "space_group": "F-43m", "property": "optical response and colour of a metal", "method": {"name": "r²SCAN", "program": "dft", "known_error": "In our tests on 21 metals, its reflectance near 633 nm missed the measured one by 4 percentage points in the median, but by 19 to 28 in copper, TiN and AuAl₂, and in an earlier test by 38 in VN."}, "notes": ["The spectrum is that of independent particles, without local fields or spin–orbit coupling. The free electrons' damping isn't calculated, but taken as 0.1 eV. The transitions between bands are smeared by 0.1 eV, and their lifetimes, which would smooth peaks and dips, are left out.", "A reflectance is a flat surface's at normal incidence, and the colour is that of its mirror reflection in daylight. They and ε are means over polarisations. The film is free-standing and has that mean ε, and the sunlight is AM1.5G. The sphere is far smaller than the wavelength, and a value for a range is a mean over photon energy.", "The lowest plasmon is taken as the first energy at which ε₁ rises through zero with an ε₂ under 2, or under 5 if that zero is sharp. The strongest peak of energy loss can lie far higher. Over 8 eV ε₁ often grazes zero, so the plasmon can be many eV wide, and another zero could have counted. Its energy hasn't been tested against measurement."], "structure": {"cell": {"a": 8.076}, "sites": [["In", "4a", 0, 0, 0], ["Ga", "16e", 0.6257, 0.6257, 0.6257], ["Bi", "4c", 0.25, 0.25, 0.25]], "relaxed_in": "r²SCAN", "starting_structure": "a calculated one from the Alexandria database"}, "values": {"unscreened_plasma_energy_of_free_electrons_eV": 9.62, "lowest_plasmon_eV": 12.9, "interband_onset_eV": null, "reflectance_percent": {"450 nm": 90, "550 nm": 91, "633 nm": 91, "650 nm": 91}, "permittivity_at_633_nm": {"ε1": -52, "ε2": 20}, "interband_ε2": {"0.5 eV": 211, "0.75 eV": 132, "1 eV": 81, "1.25 eV": 58, "1.5 eV": 44, "2 eV": 18, "3 eV": 5.9, "5 eV": 1.5}, "plasmonic_quality_−ε1/ε2_at_633_nm": 2.6, "colour_CIELAB": {"L*": 96, "a*": 0, "b*": 0, "C*": 0}, "sunlight_absorbed_by_an_opaque_piece_percent": 10, "daylight_through_a_10_nm_film_percent": 10, "absorption_of_a_small_sphere_in_water_um2_per_um3": {"400 to 700 nm": 2.9, "700 to 1350 nm": 0.81}, "mean_interband_ε2_from_800_to_2500_nm": 97}, "ground_state": {"method": "r²SCAN", "program": "dft", "energy_above_hull_meV_per_atom": 218, "magnetic_order": "none"}, "notes_on_the_results": {"notes": ["With the transitions between bands, the lowest plasmon lies at 12.90 eV, where the mean ε₁ rises through zero and ε₂, with the free electrons' part, is 0.22.", "The mean ε₂ of the transitions between bands is already over 1 at 0.3 eV, the lowest energy that is looked at, so no onset is given. A clear window, in which it stays under 1 just above the plasmon, is looked for only where the plasmon lies under 5 eV.", "The absorption of a small sphere of it in water has no strong, clear peak between 0.5 and 5 eV, but rises to 40 μm² per μm³ by 5 eV. The sphere's plasmon needs ε₁ near −3.5 and a small ε₂."]}, "run_times": {"this_property": ["r²SCAN single point with independent-particle optics (6 atoms, 8×8×8 k-mesh, 83 bands, k·p interpolation between the k-points): 40 s on 4 vCPUs (AMD EPYC)."]}}